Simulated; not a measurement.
{"formula": "Dy2O3", "space_group": "C2/m", "property": "point defect", "of": {"defect": "interstitial O"}, "method": {"name": "HSE06 supercell at one k-point, with the atoms held where r²SCAN left them after a search in PBEsol, and corrected for its size", "program": "VASP 6.6.1, with our DFT code for the band gap and the permittivities, and pydefect 0.10.1 for the correction", "known_error": "This sort of defect wasn't checked systematically, but donors' levels deeper than 0.1 eV were 0.3 eV from measured ones on average, and anion vacancies' 0.5 eV."}, "notes": ["Charges from +2 to −2 were calculated, in a supercell of 75 atoms whose images lie 10.2 Å apart. There, at one mean-value k-point, away from Γ, VASP relaxed 19 defect structures with PBEsol, and then, with r²SCAN, the best at each charge that the defect held. A relaxation stops, often at its first step in the second functional, once it is predicted to gain under 4 meV more in the first or 8 meV in the second, and that gain is counted. One that runs out of steps may have up to 50 meV left. The size correction (after Kumagai and Oba) uses a static permittivity of 18 to 28 by axis.", "Each charge's spin was chosen in PBEsol, at a k-point that splits degenerate levels, so a higher one may be the true one. Only its likeliest places were calculated, so a lower one may have been missed. Only the nearest neighbours are listed, so longer bonds may be left out.", "The remaining notes are on the crystal's structure and ground state.", "Dy is calculated as trivalent, with its 4f electrons held in the core, so their moment and levels are left out. Its PAW file is pslibrary's, regenerated with an added f projector that was set by agreement with VASP.", "The gap in r²SCAN is usually too narrow, but the 4f levels that are left out, above all Pr's and Tb's, can really lie inside a wide gap, and make the real one narrower still."], "caution": "Some of these results are doubtful; see the notes after them.", "values": {"host_band_gap_eV": 5.56, "stable_charges": [1, 0, -2], "transition_levels": [{"charges": "+1/0", "above_valence_band_eV": 0.24, "below_conduction_band_eV": 5.32}, {"charges": "0/-2", "above_valence_band_eV": 2.44, "below_conduction_band_eV": 3.12}]}, "structure": {"cell": {"a": 13.91, "b": 3.486, "c": 8.596, "beta": 100.07}, "sites": [["Dy", "4i", 0.135, 0, 0.487], ["Dy", "4i", 0.1907, 0, 0.1373], ["Dy", "4i", 0.4669, 0, 0.1869], ["O", "2a", 0, 0, 0], ["O", "4i", 0.0287, 0, 0.6564], ["O", "4i", 0.2941, 0, 0.3764], ["O", "4i", 0.3251, 0, 0.0299], ["O", "4i", 0.3721, 0, 0.7175]], "relaxed_in": "r²SCAN", "starting_structure": "a calculated one from the Open Quantum Materials Database"}, "ground_state": {"method": "r²SCAN", "program": "our DFT code", "energy_above_hull_meV_per_atom": 27, "magnetic_order_without_4f_moments": "none"}, "notes_on_the_results": {"notes": ["VASP then ran HSE06 on five of the defect's structures and on the perfect cell, with the atoms held. Those are the states that were stable in r²SCAN or might become so, and the hybrid hasn't tested any other charge. The valence-band top is the perfect cell's highest level, moved by r²SCAN's step from its k-point to the true top, and the gap of 5.6 eV is HSE06's by our DFT code. The 4f electrons of Dy are held in the core, so any band edge, level or trapping that they would bring is left out.", "As the Fermi level rises through the gap, the defect's charge goes from +1 to 0, then −2. (+1/0) lies 0.24 eV above the valence-band top and 5.32 eV below the conduction-band bottom. (0/−2) lies 2.44 eV above the valence-band top and 3.12 eV below the conduction-band bottom. It takes more than one electron at once (negative U), and there the charge −1 lies 0.30 eV higher.", "Counting from the valence-band top, the study from r²SCAN's energies, in the same gap, has (+1/0) at 0.73 eV; (0/−2) at 2.34 eV. Not all of that study's levels are settled.", "At a charge of −2, it has 6 Dy at 2.33 to 2.46 Å and 8 O at 2.46 to 2.85 Å. At a charge of 0, it has 1 O at 1.49 Å, and one O atom has moved 0.7 Å away from it. At a charge of +1, with one unpaired electron and 61% of the atoms' spin on four O, it has 1 O at 1.45 Å, and one O atom has moved 0.7 Å away from it.", "At a charge of +1, HSE06 leaves a force of 2.2 eV/Å, net of any in the perfect cell, on an atom, so that state might gain up to some tenths of an eV by relaxing.", "HSE06 often makes so wide a gap too narrow, by a few tenths of an eV or, in the widest, by over 2 eV, so levels may lie further from one edge or both than is given, and one just inside the true gap may be missed.", "The remaining notes are on the crystal's structure and ground state.", "The crystal lies 27 meV per atom above another structure of this formula, one from the Materials Project in space group Ia-3."]}, "run_times": {"this_property": ["Our DFT code, r²SCAN single point (15 atoms, 60 k-points): 9 s on 4 vCPUs (AMD EPYC).", "Our DFT code, HSE06 single point with band energies (15 atoms, 36 k-points, bands at 4 k-points): 94 s on 16 vCPUs (AMD EPYC).", "Our DFT code, r²SCAN single point with band energies (15 atoms, 108 k-points, bands at 4 k-points): 11 s on 4 vCPUs (AMD EPYC).", "Our DFT code, r²SCAN DFPT Γ-point phonons, permittivity and Born charges with their ground state (15 atoms, 60 k-points, 80-point k-mesh for the field's response in a reduced basis, 192-point k-mesh for the sum of the electric susceptibility): 12 min on 16 vCPUs (Intel Xeon).", "pydefect, finite-size charge corrections, 21 runs: 2 to 3 s each on 4 vCPUs, summing to 51 s.", "Its runs, timed or not, include those on the perfect crystal, and the semilocal search for the defect's structures."]}}